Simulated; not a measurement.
{"formula": "NbS4I", "space_group": "C2/c", "property": "Bader charges", "method": {"name": "r²SCAN+rVV10, with Bader's analysis of the density", "program": "our DFT code", "known_error": "In our tests on over 100 crystals, our DFT code's and VASP's mean charges of an element differed by 0.01 e in the median, and by about 0.3 e at most, in perchlorates, where our DFT code's match a calculation with all the electrons."}, "notes": ["A Bader charge is not an oxidation state: in a salt it's usually smaller, and in an alloy it also counts how the atoms share the space.", "Our own script averages the atoms' charges, and gives any maximum of the density on a bond between two like atoms of a non-metal or metalloid to those atoms.", "Electrons between the atoms, as in an electride, count as an atom's unless the density has a maximum there.", "The values leave out spin–orbit coupling."], "caution": "The crystal's structure or ground state is in some doubt; see the notes after the results.", "values": {"mean_charges_e": {"Nb": 1.79, "S": -0.41, "I": -0.14}, "mean_basin_volumes_Å3": {"Nb": 12.1, "S": 25.2, "I": 42.0}}, "structure": {"cell": {"a": 9.622, "b": 10.948, "c": 6.24, "beta": 109.51}, "sites": [["Nb", "4e", 0, 0.0004, 0.25], ["S", "8f", 0.0412, 0.1753, 0.5221], ["S", "8f", 0.1753, 0.1118, 0.0904], ["I", "4e", 0, 0.4863, 0.25]], "relaxed_in": "r²SCAN+rVV10", "starting_structure": "a calculated one from the Open Quantum Materials Database"}, "ground_state": {"method": "r²SCAN+rVV10", "program": "our DFT code", "energy_above_hull_meV_per_atom": 16, "magnetic_order": "none"}, "notes_on_the_results": {"notes": ["The remaining notes are on the crystal's structure and ground state.", "The ground state's bands, in r²SCAN+rVV10, touch or overlap only slightly, and that functional can close a real gap."]}, "run_times": {"this_property": ["Our DFT code, r²SCAN+rVV10 single point with Bader charges (12 atoms, 288 k-points): 12 s on 16 vCPUs (AMD EPYC)."]}}